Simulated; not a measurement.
{"series": "Permittivity and gap: rutile TiO₂, as a (110) film strained 25% of the way to the lattice of an electrode", "what_changes": "the electrode", "about": "These values are gathered from the members' own records, and the series may have further members that aren't given here. A pair of members is compared in the methods that have both. The methods disagree on it if two put it in opposite orders, each by more than any stated margin, and it's otherwise too close to tell if one is within that margin. Signs are counted likewise. A percentage is null where the mean size is within the margin. Agreement between methods doesn't show that they're right.", "quantities": [{"quantity": "1000 over the static permittivity normal to the film", "methods_and_checks": ["DFT in VASP at 0 K, in small ordered cells, from structures that the learned potential PET-MAD proposed. Each functional has its own relaxations. A ferroelectric cell's permittivity is that of one frozen domain. So a dopant or strain that makes it more polar can lower it here, and yet raise it at room temperature, by bringing the Curie point nearer. No such permittivity has a check against measurements. Of the checks against measurements that bear on such cells, r²SCAN+rVV10 passed 1 and missed 3, as the members' records say. Undoped rutile TiO₂ is much too soft here. Its permittivity in r²SCAN+rVV10 is about 270 along a and 440 along c, against a measured 90 and 167 at room temperature, and 115 and 251 at 4 K (Samara and Peercy). So it probably turns polar too readily with strain or dopants. In PBEsol even the stress-free crystal distorts, by its vibration at (½, ½, ¼), which the real one doesn't."], "members": [{"member": "IrO₂", "note": "By formal charges, its ions' shifts give a polarisation in µC/cm² of 0 in r²SCAN+rVV10, 18.1 in PBEsol and 0 in the LDA. Its own record lists a doubt.", "LDA": 3.5}, {"member": "MoO₂", "LDA": 8.1}, {"member": "RhO₂", "note": "Its own record lists a doubt.", "LDA": 3.7}, {"member": "RuO₂", "note": "By formal charges, its ions' shifts give a polarisation in µC/cm² of 0 in r²SCAN+rVV10, 12.6 in PBEsol and 0 in the LDA. Its own record lists a doubt.", "LDA": 3.6}, {"member": "SnO₂", "note": "By formal charges, its ions' shifts give a polarisation in µC/cm² of 0 in r²SCAN+rVV10, 21.9 in PBEsol and 7.9 in the LDA. Its own record lists a doubt.", "LDA": 7.1}, {"member": "WO₂", "LDA": 8.6}]}, {"quantity": "1000 over the mean static permittivity"}, {"quantity": "the permittivity between fields of ±1 MV/cm normal to the film", "methods_and_checks": ["DFT in VASP at 0 K, in small ordered cells, from structures that the learned potential PET-MAD proposed. Each functional has its own relaxations. Of the checks against measurements that bear on such cells, r²SCAN+rVV10 passed none and missed 1, as the members' records say."], "members": [{"member": "IrO₂", "note": "Its own record lists a doubt.", "LDA": 201.0}, {"member": "MoO₂", "LDA": 115.0}, {"member": "RhO₂", "note": "Its own record lists a doubt.", "LDA": 196.0}, {"member": "RuO₂", "note": "Its own record lists a doubt.", "LDA": 197.0}, {"member": "SnO₂", "note": "Its own record lists a doubt.", "LDA": 137.0}, {"member": "WO₂", "LDA": 109.0}], "agreement": {"margin": 6.0, "all methods": {"on_each_member's_sign": {"agree": 6, "disagree": 0}, "on_each_pair's_order": {"agree": 11, "disagree": 0, "too_close_to_tell": 4}}}}, {"quantity": "the gap, in eV", "methods_and_checks": ["DFT in VASP at 0 K, in small ordered cells, from structures that the learned potential PET-MAD proposed. Each functional has its own relaxations, but for the hybrids and any G₀W₀, which are on the r²SCAN+rVV10 structures. Of the checks against measurements that bear on such cells, HSE06 passed 1 and missed none, as the members' records say."], "members": [{"member": "IrO₂", "note": "Its own record lists a doubt.", "LDA": 1.8, "HSE06": 3.38, "dielectric-dependent hybrid": 2.95}, {"member": "MoO₂", "LDA": 1.88, "HSE06": 3.44, "dielectric-dependent hybrid": 3.09}, {"member": "RhO₂", "note": "Its own record lists a doubt.", "LDA": 1.82, "HSE06": 3.39, "dielectric-dependent hybrid": 2.98}, {"member": "RuO₂", "note": "Its own record lists a doubt.", "LDA": 1.81, "HSE06": 3.39, "dielectric-dependent hybrid": 2.96}, {"member": "SnO₂", "note": "Its own record lists a doubt.", "LDA": 1.86, "HSE06": 3.41, "dielectric-dependent hybrid": 3.03}, {"member": "WO₂", "LDA": 1.88, "HSE06": 3.45, "dielectric-dependent hybrid": 3.09}], "agreement": {"margin": 0.02, "all methods": {"on_each_member's_sign": {"agree": 6, "disagree": 0}, "on_each_pair's_order": {"agree": 4, "disagree": 3, "too_close_to_tell": 8}}}}]}